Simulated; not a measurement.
{"formula": "KCdGeBr5", "space_group": "C2/c", "property": "spin–orbit splittings at the band edges", "method": {"name": "r²SCAN with spin–orbit coupling", "program": "dft", "known_error": "In our tests on 11 semiconductors with no atom heavier than tellurium, r²SCAN's split-off energies were typically 5% under the measured ones (in Carrier and Wei, arXiv:cond-mat/0403409), while its gaps are usually too narrow, and its spin splittings have had only one test against measurement (Sakano et al., arXiv:1205.3005)."}, "notes": ["The bands, and so the gap, were made self-consistent with spin–orbit coupling, with no atom moved.", "The crystal has an inversion, which with time reversal keeps every level twofold, so no band's spins are split.", "Coordinates of k are in the reciprocal axes of the conventional cell.", "The remaining notes are on the crystal's structure and ground state.", "The gap of a halide in r²SCAN+rVV10 is typically 25 to 35% too narrow, by our tests."], "structure": {"cell": {"a": 9.2, "b": 12.329, "c": 10.125, "beta": 112.38}, "sites": [["K", "4e", 0, 0.3476, 0.25], ["Cd", "4e", 0, 0.6837, 0.25], ["Ge", "4a", 0, 0, 0], ["Br", "4e", 0, 0.0815, 0.25], ["Br", "8f", 0.1274, 0.2055, 0.6053], ["Br", "8f", 0.1864, 0.4387, 0.9573]], "relaxed_in": "r²SCAN+rVV10", "starting_structure": "a calculated one from the Alexandria database"}, "values": {"r²SCAN_gap_without_the_coupling_eV": 2.5, "r²SCAN_gap_with_the_coupling_eV": 2.47, "valence_top_at": "zone-boundary point k = (0, 1, 0)", "conduction_bottom_at": "Γ", "valence_spin_splitting_meV": 0, "valence_spin_splitting_coefficient_α_eV_Å": 0, "conduction_spin_splitting_meV": 0, "conduction_spin_splitting_coefficient_α_eV_Å": 0}, "ground_state": {"method": "r²SCAN+rVV10", "program": "dft", "energy_above_hull_meV_per_atom": 67, "magnetic_order": "none"}, "notes_on_the_results": {"notes": ["Without the coupling, neither edge is a threefold level that lies clear of the other bands, so no split-off energy is given."]}, "run_times": {"this_property": ["r²SCAN single point (16 atoms, 3×3×3 k-mesh): 16 s on 4 vCPUs (Intel Xeon).", "r²SCAN single point (16 atoms, 84 k-points): 26 s on 16 vCPUs (Intel Xeon).", "r²SCAN single point with band energies (16 atoms, 3×3×3 k-mesh, bands at 52 k-points): 21 s on 16 vCPUs (Intel Xeon).", "r²SCAN single point with band energies (16 atoms, 3×3×3 k-mesh, bands at 10 k-points): 19 s on 4 vCPUs (Intel Xeon).", "r²SCAN+SOC single point with band energies (16 atoms, 3×3×3 k-mesh, with a search for the band edges over many further k-points): 28 s on 16 vCPUs (Intel Xeon).", "Together these used 22 vCPU-minutes."]}}